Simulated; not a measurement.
{"property": "adsorption energy", "adsorbate": "SF6", "adsorbate_name": "sulfur hexafluoride", "adsorbate_formula": "F6S", "surface": "bare NiAl(110)", "series": ["Adsorption of fluorinating gases on bare NiAl(110), changing the gas", "Adsorption of compounds of S on bare NiAl(110), changing the ligands", "Adsorption of the compounds MF6 on bare NiAl(110), changing the central atom M", "Adsorption of SF6 on bare silicides and aluminides, changing the compound"], "definition": "The energy of the slab with one adsorbate, less those of the relaxed clean slab and the free adsorbate, so that a negative one means binding. It has no zero-point, thermal or spin–orbit term.", "method": "Plane-wave PAW DFT, with a dipole correction and Gaussian smearing of 0.2 eV, extrapolated to none. r²SCAN+rVV10 relaxed the slabs at a cutoff of 570 eV with a shifted 2×2 mesh, and their energies are single points with a Γ-centred 3×3 mesh. rev-vdW-DF2 and vdW-DF2 each relaxed the lowest structure and its references again, with no search of its own (so a looser form may be lower in it) and with the slab scaled to its own lattice, at 510 eV (570 for vdW-DF2). The free adsorbate is in a box, at Γ with 0.01 eV of smearing. The DFT code's cutoffs are the middle of a smooth edge, and its single points have its search for lower electronic states. The slab's runs have no spin.", "slab": "The slab was cut from the bulk crystal, with 4 atomic layers. The lowest 2 are held at the bulk's places. Its cell has 32 Ni and 32 Al, and one adsorbate on one side, which is 1.08 per nm².", "search": "The learned potential PET-MAD with D3 and another learned potential proposed poses from 240 starts and 48 further moves. DFT took a few steps in 13 trials, and went on to relax 7. The search was for the whole molecule, and didn't look for its reactions, whose products may lie much lower. Starts were put in contact, so a barrier may lie between the gas and a structure here.", "known_errors": "Against 16 measured energies of NH₃ and small organic molecules on Cu, Ag, Au and Pt, r²SCAN+rVV10 failed our check. It missed them by 0.22 eV on average (31% of their mean), always binding too strongly, and changes between like cases by 0.22 eV (42%). The other methods' errors in the energies were 11% in rev-vdW-DF2, 34% in vdW-DF2 and 55% in RPBE (4 cases). None of those adsorbates had F. Against the RPA on its own structures, on Cu, Ru, Mo and TiN, r²SCAN+rVV10 bound molecules more strongly by 0.42 eV on average (44%, in 38 cases), and atoms and radicals by 0.45 eV (12%, in 17). rev-vdW-DF2 did so by 21% and 13%. In 70 random cases, two searches that were at least as thorough as this one differed by over 0.05 eV in five (by up to 1.2 eV, or about 50%), and in a sixth only one of them found a minimum with the molecule whole. So a lower structure is missed in a few per cent or more. In 25 cases, 1.3 to 2 times the area moved the energy by 0.02 eV on average (1%), and 0.19 at most. On ten metallic faces two more held layers moved CO's and O's energies by 0.06 eV on average (2%), and by 0.13 at most.", "adsorption_energy_eV": {"r²SCAN+rVV10": -0.21, "rev-vdW-DF2": -0.18, "vdW-DF2": null}, "why_null": {"vdW-DF2": "It didn't keep this form in that functional. It is split into F4S (with no bond to the surface) and 2 × F (bonded to the surface's Al). Within the adsorbate 2 S–F bonds opened."}, "agreement": "The 2 functionals agree on the sign. They span 0.03 eV, or 14% of r²SCAN+rVV10's value.", "lower_product_from_another_start": {"about": "So in r²SCAN+rVV10 the whole adsorbate is at best metastable. The barrier to this wasn't calculated and may be high, and other products may lie lower.", "binding": "It is split into F3S (bonded to the surface's Ni) and 3 × F (bonded to the surface's Al). Within the adsorbate 3 S–F bonds opened.", "energy_from_the_same_zero_eV": {"r²SCAN+rVV10": -4.29, "rev-vdW-DF2": -4.49, "vdW-DF2": -5.74}}, "in_r²SCAN+rVV10": {"geometry": {"about": "A bond here is a distance within 0.4 Å of the sum of two covalent radii, or 0.3 Å with H.", "binding": "No atom of it is within bonding distance of the surface, and it has no ordinary hydrogen bond.", "pair_that_comes_nearest_to_a_bond_ang": {"adsorbate F to surface Al": 3.37}, "height_of_its_lowest_F_over_the_outermost_Al_and_Ni_ang": 3.36, "its_most_changed_bonds_free_and_adsorbed_ang": {"S–F": [[1.574, 1.579], [1.574, 1.576], [1.574, 1.573], [1.574, 1.573]]}, "largest_move_in_the_slab_but_for_H_ang": {"Al": 0.01}, "shortest_distance_to_its_periodic_images_ang": 7.67}, "parts_of_the_energy_eV": {"straining_the_slab": 0.0, "straining_the_adsorbate": 0.0, "joining_the_two_in_those_shapes": -0.21}, "rVV10's_term_within_the_whole_eV": -0.17, "bader_charges_e": {"net_on_the_adsorbate's_atoms": -0.05}, "dipole_of_the_free_adsorbate_debye": 0.0, "work_function_clean_and_covered_eV": [4.87, 4.79], "structure": {"about": "In Å, from the slab's nearest atom, with z along the outward normal.", "cell_ang": [[11.43, 0.0, 0.0], [-5.715, 8.082, 0.0], [0.0, 0.0, 27.0]], "adsorbate": ["S 0.09 -1.62 4.23", "F 0.20 -2.93 5.09", "F 1.17 -0.93 5.13", "F -1.05 -1.09 5.18", "F 1.22 -2.15 3.27", "F -1.00 -2.31 3.32", "F -0.02 -0.31 3.36"], "nearest_atoms_of_the_slab": ["Al 0.00 0.00 0.00", "Ni 1.43 -2.02 -0.19", "Ni -1.43 -2.02 -0.19", "Al 0.00 -4.05 0.00", "Al 2.86 -4.04 0.01", "Al -2.86 -4.04 0.01", "Al 2.86 0.00 0.01", "Al -2.86 0.00 0.01", "Ni -1.43 2.02 -0.19", "Ni 1.43 2.02 -0.19"]}}, "as_the_other_functionals_relaxed_it": {"rev-vdW-DF2": {"lattice_longer_by_percent": 0.8, "distance_from_its_F_to_Al_ang": 3.41}}, "orbital_levels_from_the_vacuum_eV": {"about": "An empty level within 1.2 eV of the vacuum is left out.", "r²SCAN+rVV10": {"free_adsorbate": {"highest_filled": -10.69, "lowest_empty": -2.46}}}, "runs_below": "They are those on the slab with its adsorbate, and any that ran out of memory. The references' had like inputs, and are left out with their warnings. The first steps were stopped after six on purpose, which the DFT code can call a failure.", "run_times": ["relaxations with a learned potential, and not DFT (71 atoms): 31 s on one shared H100.", "search for poses with the learned potential PET-MAD-S 1.6.0 and D3 (71 atoms): 841 s on 16 vCPUs (AMD EPYC).", "r²SCAN+rVV10 first steps from several poses in the DFT code, 4 runs (71 atoms): 245 to 660 s each on 8 vCPUs (AMD EPYC, Intel Xeon).", "r²SCAN+rVV10 relaxation, 6 runs (71 atoms): 39 to 319 s each on 8 vCPUs (AMD EPYC, Intel Xeon).", "r²SCAN+rVV10 single point, 5 runs (71 atoms): 244 to 799 s each on 8 vCPUs (AMD EPYC, Intel Xeon).", "rev-vdW-DF2 relaxation, 2 runs (71 atoms): 135 to 259 s each on 8 vCPUs (AMD EPYC, Intel Xeon).", "rev-vdW-DF2 single point, 2 runs (71 atoms): 87 to 98 s each on 8 vCPUs (AMD EPYC, Intel Xeon).", "vdW-DF2 relaxation, 2 runs (71 atoms): 334 to 406 s each on 8 vCPUs (AMD EPYC).", "vdW-DF2 single point, 2 runs (71 atoms): 62 to 64 s each on 8 vCPUs (AMD EPYC)."]}